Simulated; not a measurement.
{"fragment": "Br", "formula": "Br", "covered_by": "Br*, 10 in the cell, or 6.5 a nm²", "face": "NbSi₂(10-12)", "about": "Part of a network of reactions for the thermal atomic layer deposition of NbSi2 on itself. The slab was cut from the crystal at rev-vdW-DF2's lattice (a = 4.810, c = 6.607 Å), and is 7.6 Å thick, with its lowest 52% of atoms held and Si outermost. In rev-vdW-DF2 it had the lowest surface energy, by only 1 to 3%, of 24 endings of 6 low-index faces that aren't polar, each in its smallest cell, at chemical potentials midway between those of the film's equilibria with its two neighbouring solids. In rev-vdW-DF2's tests of this slab with Cl, CO and an adatom, a finer k-mesh than the energies' moved an energy of adsorption by up to 0.006 eV (0.5%), a wider cell (where the site was the same) by 0.01 eV (1.0%), and more held layers by 0.03 eV (2.5%), where the percentages are of those energies' mean size.", "method": "Plane-wave PAW DFT in our DFT code. rev-vdW-DF2 made the structures and vibrations, from starts that learned potentials proposed, and r²SCAN+rVV10, optB88-vdW and RPBE are single points on those structures. optB88-vdW is close kin to rev-vdW-DF2, so their agreement shows little. RPBE has no dispersion, so it binds large fragments too weakly, to the slab and to each other. A star marks what is adsorbed. Energies are electronic, with no zero-point energy unless they say so. PET-MAD ran with D3 dispersion. The slab is Nb27Si60, with its lowest 45 atoms held, in a cell of 1.53 nm² by 22.5 Å, with a dipole correction. Its k-mesh is 2×2 shifted for structures and 3×3 shifted for energies, which are extrapolated from a Gaussian smearing of 0.2 eV. Each energy had a search for lower electronic states. rev-vdW-DF2's also tested for a magnet, and the other methods have spin only where it found one. In a bond or a structure the slab's atoms are marked (s) and the layer's (l), and z is from the slab's highest atom under the layer alone. Atoms count as bonded within 1.22 times the sum of their covalent radii plus 0.1 Å, and hollows of different stacking aren't told apart. Wavenumbers are with the slab held still, so by the reduced mass the stretch of a bond to one of its atoms is too low, by up to about half where that atom is much the lighter. The layer is held still too, so the stretch of a heavy atom's bond to one of its light atoms can be several times too low. The layer's copies are spectators, and whatever the equation names is added to them. Every structure has that same count, which stay whole on the slab but are arranged anew, and its energy is taken against the layer alone, as its own search arranged it, which needn't be the lowest way. What is added can squeeze the spectators into the rest of a small cell, which can cost more than on a wide face at this coverage. Only a metal atom that is added, bare or in a complex, may bond to spectators, and not if one of its ligands is their like. Any other bond to one counts as another species, and so as another step. Whether such a layer would form, or last at a process's temperature, isn't tested here.", "the_layer_alone_in_rev-vdW-DF2": {"copies_by_their_bonds": {"Br to 1 Nb and 1 Si": 6, "Br to 1 Si": 3, "Br to 1 Nb and 2 Si": 1}, "it_rebuilds_the_face": "It moves atoms of the slab by up to about 1.2 Å."}, "known_errors": ["Against 9 binding energies of H, O and small molecules on Ru, Rh and Ir, derived from measurements, the mean absolute error was 0.33 eV (29% of the mean size) in rev-vdW-DF2, 0.49 (43%) in r²SCAN+rVV10, 0.33 (29%) in optB88-vdW and 0.29 (25%) in RPBE. In rev-vdW-DF2, all of them were too strong. RPBE's error is mostly that of NH₃ and two alkanes, which it binds too weakly or not at all. In rev-vdW-DF2, 7 differences between them of over 0.2 eV (0.61 on average) were 25% off, and 100% had the right sign. So rev-vdW-DF2 missed our pass mark (0.2 eV and 25%, with differences under 50% off and 85% right in sign). Trends between faces are barely tested. No measured case had a halogen, a precursor or a large ligand, or was on Mo or a compound.", "That check is of clean faces. Among spectators only two values were checked, water's binding among O on Ru and CO's barrier to burning among O on Rh (with 0.44 of a layer, against the measured 0.5), and the mean absolute error was 0.18 eV (20% of the mean size) in rev-vdW-DF2, 0.33 (37%) in r²SCAN+rVV10, 0.18 (21%) in optB88-vdW and 0.27 (30%) in RPBE. These are too few for a pass.", "A lower arrangement may exist. A fragment that is no step's reactant has seldom had such a start.", "Of 161 random states and tops on covered faces, a search twice as long from another seed found one lower by over 0.1 eV for 29 (18%), by 1.12 eV at most, and only a higher one for 25. It found one for 1 of the 2 that had none.", "In 14 random cases with no spin in the narrower cells, VASP's r²SCAN+rVV10 gave the saddles' heights over their two ends within 0.008 eV of this program's on average (1.0% of their mean size), and 0.04 eV at worst."], "search": "The learned potential PET-MAD relaxed 118 starts, and then 96 changes to the lowest. Another learned potential relaxed the lowest again. DFT relaxed 5 of the proposed structures.", "reaction": "Br(g) → Br*", "its_energy_eV": {"covered": {"rev-vdW-DF2": -2.43, "r²SCAN+rVV10": -2.42, "optB88-vdW": -2.45, "RPBE": -1.68, "range": "0.77 eV, 34% of their mean size (0.03 eV without RPBE)", "signs": "agree"}, "clean": {"rev-vdW-DF2": -3.26, "r²SCAN+rVV10": -3.37, "optB88-vdW": -3.22, "RPBE": -2.73}}, "rise_from_the_clean_face_eV": {"rev-vdW-DF2": 0.84, "r²SCAN+rVV10": 0.95, "optB88-vdW": 0.77, "RPBE": 1.05, "range": "0.28 eV, 31% of their mean size (0.18 eV without RPBE)", "signs": "agree"}, "in_rev-vdW-DF2": {"bonded": "Br to 1 Nb and 1 Si", "bonded_on_the_clean_face": "Br to 1 Nb and 1 Si", "bonds_to_the_slab_Å": {"Br1–Si(s)": [2.54], "Br1–Nb(s)": [2.73]}, "bader_charge_e": -0.5, "work_function_eV": {"the_layer_alone": 4.99, "with_it": 5.13}, "wavenumbers_cm-1": "90 104 147", "to_the_nearest_spectators_Å": ["Br1–Br(l) 3.37", "Br1–Br(l) 3.48", "Br1–Br(l) 3.51"], "structure_Å": "Br1 0.00 0.00 1.11; Nb(s) 0.79 0.24 -1.49; Si(s) -1.62 -0.72 -0.71; Br(l) 1.47 2.99 1.60; Br(l) -2.78 -2.09 0.96; Br(l) 1.13 -3.31 1.40"}, "notes_on_the_results": {"doubts": ["Br*, with the layer, moves an atom of the slab by about 1.21 Å, so it doesn't simply lie on the face as that was cut."]}, "run_times": ["a search for a fragment's layers with the learned potential PET-MAD (109 atoms): 3,248 s on 16 vCPUs (AMD EPYC).", "anneals by molecular dynamics, and relaxations with a learned potential, and not DFT (97 atoms): 101 s on one shared H100.", "relaxations with a learned potential, and not DFT, 2 runs (97 to 98 atoms): 2 s each on one shared H100.", "rev-vdW-DF2 relaxation of a slab in our DFT code, 10 runs (97 to 98 atoms): 51 to 234 s each on 16 vCPUs (AMD EPYC, Intel Xeon).", "rev-vdW-DF2 single point on a slab in our DFT code, with a search for lower electronic states, 4 runs (97 to 98 atoms): 21 to 354 s each on 16 vCPUs (AMD EPYC, Intel Xeon).", "a search for a fragment's poses with the learned potential PET-MAD (88 atoms): 54 s on 16 vCPUs (AMD EPYC).", "a search for a fragment's poses among spectators with the learned potential PET-MAD (98 atoms): 540 s on 16 vCPUs (AMD EPYC).", "r²SCAN+rVV10 single point on a slab in our DFT code, with a search for lower electronic states, 2 runs (97 to 98 atoms): 127 to 180 s each on 16 vCPUs (AMD EPYC, Intel Xeon).", "optB88-vdW single point on a slab in our DFT code, with a search for lower electronic states, 2 runs (97 to 98 atoms): 43 to 63 s each on 16 vCPUs (AMD EPYC).", "RPBE single point on a slab in our DFT code, with a search for lower electronic states, 2 runs (97 to 98 atoms): 31 to 97 s each on 16 vCPUs (AMD EPYC, Intel Xeon).", "rev-vdW-DF2 force constants of an adsorbate by finite differences in our DFT code (98 atoms): 274 s on 16 vCPUs (Intel Xeon)."]}